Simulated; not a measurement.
{"formula": "Ca3Au3In", "space_group": "Pnma", "property": "Mössbauer parameters", "of": {"nucleus": "197Au"}, "method": {"name": "r²SCAN", "program": "dft", "known_error": "Those of linear gold(I) were 11 to 38% too small, and those of square-planar gold(III) up to 1.9 mm/s off, most of all where the measured one is near zero."}, "notes": ["Spin–orbit coupling is left out, which can move the gradients at and beside Au and In. In our tests it moved some heavy elements' by next to nothing, and Bi's in Bi₂Se₃ by over half.", "The line was fitted to shifts from −1.47 to +2.45 mm/s, so one outside that range may be further off."], "values": {"sites": {"Au1": {"isomer_shift_mm_per_s": null, "quadrupole_splitting_mm_per_s": 1.57, "Vzz_1e21_V_per_m2": 14.0, "asymmetry": 0.61, "Vzz_axis": "at 89° to its shortest bond (to Au)"}, "Au2": {"isomer_shift_mm_per_s": null, "quadrupole_splitting_mm_per_s": 2.8, "Vzz_1e21_V_per_m2": 26.1, "asymmetry": 0.24, "Vzz_axis": "at 85° to its shortest bond (to In)"}, "Au3": {"isomer_shift_mm_per_s": null, "quadrupole_splitting_mm_per_s": 3.09, "Vzz_1e21_V_per_m2": 27.9, "asymmetry": 0.52, "Vzz_axis": "at 89° to its shortest bond (to In)"}}}, "structure": {"cell": {"a": 16.658, "b": 4.577, "c": 8.961}, "sites": [["Ca", "4c", 0.0563, 0.25, 0.2495], ["Ca", "4c", 0.1333, 0.25, 0.8686], ["Ca", "4c", 0.3441, 0.25, 0.0245], ["Au", "4c", 0.0298, 0.25, 0.5845], ["Au", "4c", 0.2385, 0.25, 0.3254], ["Au", "4c", 0.452, 0.25, 0.532], ["In", "4c", 0.2923, 0.25, 0.6351]], "relaxed_in": "r²SCAN", "starting_structure": "a calculated one from the Materials Project"}, "ground_state": {"method": "r²SCAN", "program": "dft", "energy_above_hull_meV_per_atom": 0, "magnetic_order": "none"}, "notes_on_the_results": {"notes": ["The parameters are for atoms at rest. Velocities are for the γ ray of 77.3 keV. The splitting has the sign of eQVzz, for the ground level's tabulated quadrupole moment Q of +547 mb (Stone, IAEA, INDC(NDS)-0833, 2021). A site's number counts its element's sites in the structure's order.", "At Au1 the isomer shift comes out as +6.68 mm/s.", "At Au2 the isomer shift comes out as +5.15 mm/s.", "At Au3 the isomer shift comes out as +5.73 mm/s.", "By Löwdin's projections in the DFT code, Au1's d orbitals hold 9.71 electrons, and dxy + dx²−y² − (dxz + dyz)/2 − dz² is −0.01, with z along the axis of Vzz; Au2's d orbitals hold 9.66 electrons, and dxy + dx²−y² − (dxz + dyz)/2 − dz² is −0.03, with z along the axis of Vzz; Au3's d orbitals hold 9.68 electrons, and dxy + dx²−y² − (dxz + dyz)/2 − dz² is −0.02, with z along the axis of Vzz. These counts move charge from anions to cations, so they compare only between sites with like neighbours, and to about 0.03 electron. A positive imbalance makes Vzz more positive, but uneven p orbitals, which aren't counted, often outweigh it.", "The isomer shift is against a source in Pt, from the density at the nucleus by a straight line that is fitted to the measured shifts of 12 sites. It misses those by nearly a fifth of their range, so the shift isn't given as a value."]}, "run_times": {"this_property": ["r²SCAN single point with electric field gradients (28 atoms, 144 k-points): 3.7 min on 4 vCPUs (Intel Xeon).", "r²SCAN single point with electric field gradients on a coarser k-mesh as a check (28 atoms, 80 k-points): 73 s on 4 vCPUs (Intel Xeon).", "r²SCAN single point (28 atoms, 128 k-points): 63 s on 16 vCPUs (AMD EPYC).", "Together these used 36 vCPU-minutes."]}}